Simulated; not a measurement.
{"formula": "BaTi2O5", "space_group": "Pnma", "property": "point defect", "of": {"defect": "Ti vacancy", "site": ["Ti", "4c", 0.1468, 0.25, 0.5923]}, "method": {"name": "HSE06 supercell at one k-point, with the atoms held where r²SCAN left them after a search in PBEsol, and corrected for its size", "program": "VASP 6.6.1, with our DFT code for the band gap and the permittivities, and pydefect 0.10.1 for the correction", "known_error": "This sort of defect wasn't checked systematically, but donors' levels deeper than 0.1 eV were 0.3 eV from measured ones on average, and anion vacancies' 0.5 eV."}, "notes": ["The remaining notes are on the crystal's structure and ground state.", "In a wide-gap oxide of Ti, V, Nb, Ta, Mo or W, the gap in r²SCAN is typically 0 to 15% below the measured edge of absorption, by our tests."], "caution": "Some of these results are doubtful; see the notes after them.", "structure": {"cell": {"a": 10.304, "b": 3.919, "c": 10.913}, "sites": [["Ba", "4c", 0.05, 0.25, 0.177], ["Ti", "4c", 0.1468, 0.25, 0.5923], ["Ti", "4c", 0.2662, 0.25, 0.8974], ["O", "4c", 0.0996, 0.25, 0.9246], ["O", "4c", 0.1992, 0.25, 0.417], ["O", "4c", 0.2654, 0.25, 0.7201], ["O", "4c", 0.3258, 0.25, 0.0694], ["O", "4c", 0.4893, 0.25, 0.8508]], "relaxed_in": "r²SCAN", "starting_structure": "a calculated one from the Materials Project"}, "values": {"stable_charges": null, "transition_levels": null}, "ground_state": {"method": "r²SCAN", "program": "our DFT code", "energy_above_hull_meV_per_atom": 1, "magnetic_order": "none"}, "notes_on_the_results": {"notes": ["Charges from +4 to −4 were calculated, in a supercell of 96 atoms whose images lie 10.3 Å apart. There, at one mean-value k-point, away from Γ, VASP relaxed 75 defect structures with PBEsol, and then, with r²SCAN, the best at each charge that the defect held. A relaxation stops, often at its first step in the second functional, once it is predicted to gain under 4 meV more in the first or 8 meV in the second, and that gain is counted. One that runs out of steps may have up to 50 meV left. The size correction (after Kumagai and Oba) uses a static permittivity of 15 to 25 by axis. Of two sites it is on the one that is lowest at a charge of −4, by 0.88 eV in PBEsol. Its other charges were started only there, and on another site its levels may differ.", "VASP then ran HSE06 on nine of the defect's structures and on the perfect cell, with the atoms held. Those are the states that were stable in r²SCAN or might become so, and the hybrid hasn't tested any other charge. The valence-band top is the perfect cell's highest level, moved by r²SCAN's step from its k-point to the true top, and the gap of 4.5 eV is HSE06's by our DFT code.", "Its levels in HSE06 aren't settled, since not every run finished soundly.", "Counting from the valence-band top, the study from r²SCAN's energies, in the same gap, has (+4/+3) at 0.20 eV; (+3/+2) at 0.84 eV; (+2/+1) at 0.93 eV; (+1/0) at 1.24 eV; (0/−1) at 2.01 eV; (−1/−3) at 2.63 eV; (−3/−4) at 2.64 eV.", "These further numbers aren't settled. By HSE06's own states, at +3, +2, +1, 0, −1, −2, −3 and −4, (+3/+2) lies 0.43 eV above the valence-band top, (+2/+1) lies 1.23 eV above the valence-band top, (+1/0) lies 1.23 eV above the valence-band top, (0/−1) lies 2.13 eV above the valence-band top, (−1/−2) lies 1.81 eV below the conduction-band bottom and (−2/−4) lies 1.76 eV below the conduction-band bottom."]}, "run_times": {"this_property": ["Our DFT code, r²SCAN single point (32 atoms, 24 k-points): 22 s on 4 vCPUs (AMD EPYC).", "Our DFT code, HSE06 single point with band energies (32 atoms, 12 k-points, bands at 1 k-point): 1.8 min on 16 vCPUs (AMD EPYC).", "Our DFT code, r²SCAN single point with band energies (32 atoms, 48 k-points, bands at 4 k-points): 11 s on 16 vCPUs (AMD EPYC).", "Our DFT code, r²SCAN DFPT Γ-point phonons, permittivity and Born charges with their ground state (32 atoms, 24 k-points, further k-points of its own for the field's response): 1.7 min on 16 vCPUs (AMD EPYC).", "pydefect, finite-size charge corrections, 77 runs: 2 to 4 s each on 4 vCPUs, summing to 3.2 min.", "Its runs, timed or not, include those on the perfect crystal, and the semilocal search for the defect's structures."]}}